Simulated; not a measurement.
{"formula": "MnNi3Ge2", "space_group": "P6_3/mmc", "property": "altermagnetism and spin splitting", "method": {"name": "r²SCAN", "program": "dft", "known_error": "Its classing of a given order agreed with a second analysis for all 137 antiferromagnets in our tests, so it is as sure as the calculated order and structure."}, "notes": ["The remaining notes are on the crystal's structure and ground state.", "r²SCAN can give a metal moments that are too large, or that the real one lacks, and can choose the wrong order."], "values": {"is_altermagnet": false, "largest_spin_moment_within_a_sphere_μB": 3.85}, "structure": {"cell": {"a": 4.012, "c": 10.658}, "sites": [["Mn", "2b", 0, 0, 0.25], ["Ni", "2a", 0, 0, 0], ["Ni", "4f", "1/3", "2/3", 0.1268], ["Ge", "4f", "1/3", "2/3", 0.6048]], "relaxed_in": "r²SCAN", "starting_structure": "a calculated one from the Alexandria database"}, "ground_state": {"method": "r²SCAN", "program": "dft", "energy_above_hull_meV_per_atom": 29, "magnetic_order": "antiferromagnetic"}, "notes_on_the_results": {"notes": ["In the calculated order, spins are parallel out to 4.01 Å, and opposed in all of the Mn–Mn pairs at 5.33 Å and in all at 6.67 Å. The real crystal's pattern can be another.", "It isn't an altermagnet, since an inversion takes one spin's atoms to the other's, which makes the two spins' bands the same at every k-point. None of the orders that were searched is one."]}}